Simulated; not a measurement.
{"formula": "Ag14ZnSn", "space_group": "Amm2", "property": "Mössbauer parameters", "of": {"nucleus": "119Sn"}, "method": {"name": "r²SCAN", "program": "dft", "known_error": "In our tests its isomer shifts missed 27 measured ones by 0.12 mm/s on average, and its splittings were typically a quarter off, and too large for tin(II)."}, "notes": ["The parameters are for atoms at rest. Velocities are for the γ ray of 23.87 keV. The splitting has the sign of eQVzz, for the excited level's tabulated quadrupole moment Q of −132 mb (Stone, IAEA, INDC(NDS)-0833, 2021).", "The isomer shift is against CaSnO₃ or SnO₂, from the density at the nucleus by a straight line that is fitted to the measured shifts of 27 sites. How well it ranks similar crystals hasn't been tested.", "Spin–orbit coupling is left out, which can move the gradients at and beside Sn. In our tests it moved some heavy elements' by next to nothing, and Bi's in Bi₂Se₃ by over half.", "The remaining notes are on the crystal's structure and ground state.", "r²SCAN puts grey tin, the reference for Sn, about 0.1 eV per atom too far below white tin, the metal (against the real difference in Mehl et al., arXiv:2010.07168). So a metal's formation energy can be about 0.1 eV too high for each Sn atom, as our fit to measured intermetallics also finds, with a wide scatter. That changes its energy above the hull only where elemental Sn is a competing phase."], "caution": "Some of these results are doubtful; see the notes after them.", "values": {"sites": {"Sn": {"isomer_shift_mm_per_s": 2.05, "quadrupole_splitting_mm_per_s": 0.13}}}, "structure": {"cell": {"a": 9.511, "b": 5.833, "c": 10.087}, "sites": [["Ag", "2a", 0, 0, 0], ["Ag", "2a", 0, 0, 0.5005], ["Ag", "4c", 0.2448, 0, 0.1665], ["Ag", "4c", 0.2513, 0, 0.6687], ["Ag", "4d", 0, 0.2487, 0.7505], ["Ag", "4e", 0.5, 0.2488, 0.0837], ["Ag", "8f", 0.2487, 0.2461, 0.9177], ["Zn", "2b", 0.5, 0, 0.8329], ["Sn", "2b", 0.5, 0, 0.3336]], "relaxed_in": "r²SCAN", "starting_structure": "a calculated one from the Alexandria database"}, "ground_state": {"method": "r²SCAN", "program": "dft", "energy_above_hull_meV_per_atom": 21, "magnetic_order": "none"}, "notes_on_the_results": {"notes": ["At Sn, a coarser mesh of k-points changes the quadrupole splitting by 0.05 mm/s.", "So its gradient, in 10²¹ V/m², isn't given as a value: Vzz = −1.37 along c and η = 0.84.", "By Löwdin's projections, Sn's valence shell holds 1.68 s and 3.39 p electrons, of which the p orbital along the axis of Vzz holds 1.11 electrons, and the two across it 1.14 each on average. These counts move charge from anions to cations, so they compare only between sites with like neighbours, and to about 0.03 electron. In our tests an imbalance of under 0.2 electron followed the gradient poorly. In a few test crystals an s electron was worth about +3.6 mm/s of shift, and a p electron −0.4."]}, "run_times": {"this_property": ["r²SCAN single point with electric field gradients, 2 runs (16 atoms): 43 s (336 k-points) and 76 s (847 k-points) on 16 vCPUs (Intel Xeon).", "r²SCAN single point (16 atoms, 864 k-points): 42 s on 16 vCPUs (AMD EPYC).", "Together these used 43 vCPU-minutes."]}}